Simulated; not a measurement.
{"formula": "ScCoSi3", "space_group": "I4mm", "property": "plasma frequency and Fermi velocity", "method": {"name": "r²SCAN", "program": "The DFT code and BoltzTraP2 26.3.1", "known_error": "In our tests on 28 metals, its plasma frequencies missed the measured ones by 13% in the median and were mostly too high, most of all in the magnets Fe and FeSn, at 1.7 and 2.6 times the measured."}, "notes": ["BoltzTraP2 interpolated the bands from 264 irreducible k-points. The sums over the Fermi surface are at 300 K, without spin–orbit coupling. The plasma frequency is Drude's, unscreened. All electrons are taken to have one mean free path λ, which isn't calculated. Correlations that make electrons heavier are left out.", "The remaining notes are on the crystal's structure and ground state.", "r²SCAN puts the magnetic metals Cr, Fe and Co too low in energy beside many of their compounds, so one that has been made can seem unstable, most of all where that element is among its competing phases."], "caution": "The crystal's structure or ground state is in some doubt; see the notes after the results.", "values": {"plasma_frequency_eV": 3.98, "rms_fermi_velocity_1e5_m_per_s": 5.52, "resistivity_times_mean_free_path_1e-16_ohm_m2": 18.8, "lowest_plasma_frequency_eV": 3.43, "highest_plasma_frequency_eV": 4.23, "resistivity_times_mean_free_path_along_best_axis_1e-16_ohm_m2": 18.7, "resistivity_times_mean_free_path_along_worst_axis_1e-16_ohm_m2": 18.9}, "structure": {"cell": {"a": 3.92, "c": 9.428}, "sites": [["Sc", "2a", 0, 0, 0], ["Co", "2a", 0, 0, 0.343], ["Si", "2a", 0, 0, 0.57], ["Si", "4b", 0, 0.5, 0.2386]], "relaxed_in": "r²SCAN", "starting_structure": "a calculated one from the Alexandria database"}, "ground_state": {"method": "r²SCAN", "program": "dft", "energy_above_hull_meV_per_atom": 85, "magnetic_order": "none"}, "notes_on_the_results": {"notes": ["The plasma frequency is 4.23 eV in the ab plane and 3.43 along c, with a root mean square of 3.98. On their own k-mesh, these sums have 0.29 states per eV and atom at the Fermi level.", "The resistivity times λ is 18.7 × 10⁻¹⁶ Ω m² in the ab plane and 18.9 along c, with a harmonic mean of 18.8.", "The remaining notes are on the crystal's structure and ground state.", "Another structure of this formula, one built by analogy with a form of ScNiSi₃, in space group Cmmm, lies 66 meV per atom below the crystal."]}, "run_times": {"this_property": ["r²SCAN single point with band energies, 3 runs (5 atoms, 600 k-points): from 18 s (bands at 320 k-points) to 35 s (bands at 264 k-points) on 4 vCPUs (Intel Xeon), summing to 77 s.", "BoltzTraP2, band interpolation and Boltzmann transport, 2 runs (5 atoms, 4 bands): 7 s (100 irreducible k-points) and 8 s (264 irreducible k-points) on 4 vCPUs (AMD EPYC).", "Together these used 6.1 vCPU-minutes."]}}